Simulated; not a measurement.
{"formula": "BaSc2Te4", "space_group": "Pnma", "property": "point defect", "of": {"defect": "Te vacancy", "site": ["Te", "4c", 0.3781, 0.25, 0.5264]}, "method": {"name": "r²SCAN+rVV10 supercell at one k-point, searched from several starting structures in PBEsol, corrected for its size, and set against HSE06's band edges", "program": "VASP 6.6.1, with our DFT code for the band edges and the permittivity, and pydefect 0.10.1 for the correction", "known_error": "Seven anion vacancies' levels were 0.6 eV from measured ones on average; formation energies were 0.5 eV off for Schottky and Frenkel pairs, nearly all in halides, and a like calculation of neutral oxygen vacancies was 0.8 eV off."}, "notes": ["The remaining notes are on the crystal's structure and ground state.", "Without spin–orbit coupling, a narrow gap in r²SCAN+rVV10 of a compound of Sb, Te, Hg or Tl can be too wide as well as too narrow.", "With spin–orbit coupling a gap in r²SCAN+rVV10 is usually too narrow, so it needn't be nearer the real one than the gap without."], "caution": "Some of these results are doubtful; see the notes after them.", "structure": {"cell": {"a": 13.349, "b": 4.284, "c": 15.595}, "sites": [["Ba", "4c", 0.2374, 0.25, 0.1718], ["Sc", "4c", 0.0561, 0.25, 0.3904], ["Sc", "4c", 0.0804, 0.25, 0.9035], ["Te", "4c", 0.0882, 0.25, 0.5738], ["Te", "4c", 0.297, 0.25, 0.8502], ["Te", "4c", 0.3781, 0.25, 0.5264], ["Te", "4c", 0.4716, 0.25, 0.2845]], "relaxed_in": "r²SCAN+rVV10", "starting_structure": "a calculated one from the Materials Project"}, "values": {"host_band_gap_eV": 1.04, "stable_charges": [2, 1, 0], "further_charges_may_be_stable": true, "transition_levels": [{"charges": "+2/+1", "above_valence_band_eV": 0.95, "below_conduction_band_eV": 0.08, "kind": "shallow donor"}, {"charges": "+1/0", "above_valence_band_eV": 1.02, "below_conduction_band_eV": 0.02, "kind": "shallow donor"}], "formation_energy_with_fermi_level_at_valence_band_top_eV": {"+2": 0.03, "+1": 0.98, "0": 2.0}, "formation_energy_with_fermi_level_in_mid_gap_eV": 1.07, "growth_for_these_energies": {"favours_the_defect": "most", "chemical_potentials_from_elements_at_0_K_eV": {"Te": -1.81}, "in_equilibrium_with": ["solid BaTe from the Materials Project", "solid Sc₅Te₆ (structure by analogy)"]}, "opposite_growth": {"chemical_potentials_from_elements_at_0_K_eV": {"Te": 0.0}, "in_equilibrium_with": ["elemental Te"], "adds_to_formation_energy_eV": 1.81}}, "ground_state": {"method": "r²SCAN+rVV10", "program": "our DFT code", "energy_above_hull_meV_per_atom": 0, "magnetic_order": "none"}, "notes_on_the_results": {"notes": ["Charges from +2 to 0 were calculated, in a supercell of 84 atoms whose images lie 12.9 Å apart. There, at one mean-value k-point, away from Γ, VASP relaxed seven defect structures with PBEsol, and then, with r²SCAN+rVV10, the best at each charge that the defect held. A relaxation stops, often at its first step in the second functional, once it is predicted to gain under 4 meV more in the first or 8 meV in the second, and that gain is counted. One that runs out of steps may have up to 50 meV left. The size correction (after Kumagai and Oba) uses a static permittivity of 16 to 20 by axis. Of three sites it is on the one that is lowest at a charge of +2, by 0.11 and 0.24 eV in PBEsol. Its other charges were started only there, and on another site its levels may differ. Of the four sites that Te has, only three were calculated.", "Aligned by the mean electrostatic potential, HSE06's valence-band top lies 0.18 eV below r²SCAN+rVV10's, and its conduction-band bottom 0.20 eV above r²SCAN+rVV10's, whose gap is 0.65 eV with the supercell's settings. These values leave out spin–orbit coupling, which narrows the ground state's gap by 0.22 eV. Unless it is said below, a deep level stays put while those edges move, so its depth changes by that edge's shift.", "The level (+2/+1) is shallow: no deeper state of its electron was found by a search that began in PBEsol, and a hydrogen-like model with a calculated band mass of 0.5 free-electron masses binds it by roughly 0.085 eV. The level (+1/0) is shallow: no deeper state of its electron was found by a search that began in PBEsol, and a hydrogen-like model with a calculated band mass of 0.5 free-electron masses binds it by roughly 0.021 eV.", "At a charge of +2, its 3 nearest Sc (at first 2.92 Å away) move about 0.3 Å outwards, and its 2 nearest Ba (at first 3.48 Å away) move about 0.1 Å outwards.", "No run was made at a negative charge, since the search stops where PBEsol shows no level of the defect's own for more electrons, so such a state isn't ruled out.", "The remaining notes are on the crystal's structure and ground state.", "The ground state's band edges weren't searched for again with spin–orbit coupling, so its gap with that may be too wide."]}, "run_times": {"this_property": ["Our DFT code, r²SCAN single point, 2 runs (28 atoms): 23 s (12 k-points) and 91 s (60 k-points) on 4 vCPUs (Intel Xeon).", "Our DFT code, r²SCAN single point with band energies (28 atoms, 24 k-points, bands at 63 k-points): 4 s on one H100 GPU.", "Our DFT code, r²SCAN single point with band energies (28 atoms, 24 k-points, bands at 4 k-points): 67 s on 4 vCPUs (Intel Xeon Platinum 8375C).", "Our DFT code, HSE06 single point with band energies (28 atoms, 10 k-points, bands at 1 k-point): 4.8 min on 32 vCPUs (AMD EPYC).", "Our DFT code, r²SCAN single point with band energies (28 atoms, 24 k-points, bands at 4 k-points): 16 s on 16 vCPUs (AMD EPYC).", "Our DFT code, r²SCAN DFPT Γ-point phonons, permittivity and Born charges with their ground state (28 atoms, 60 k-points, further k-points of its own for the field's response): 9.6 min on 16 vCPUs (AMD EPYC).", "pydefect, finite-size charge corrections, 6 runs: 2 to 4 s each on 4 vCPUs, summing to 14 s.", "Its runs, timed or not, include those on the perfect crystal, and any on an element, but not those behind its hull of competing phases."]}}